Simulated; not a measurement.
{"formula": "Ba5PuN4F2", "space_group": "Amm2", "property": "relaxed structure and formation energy", "method": {"name": "r²SCAN", "program": "dft", "known_error": "On compounds of Pa to Cm in our tests, with or without rVV10, it missed over 50 measured formation enthalpies by 0.07 to 0.08 eV per atom and 147 volumes by 2.2% on average."}, "notes": ["A learned potential took the relaxation's first steps, and DFT finished it. No distortion of lower symmetry was looked for, except any that an order of spins or orbitals brings, so the crystal may be unstable against one.", "The values with spin–orbit coupling rest on a further run, with no atom moved and the spins started along c. All the others leave it out. With Pa to Cm we haven't tested the coupling's effect on the formation energy against measurement, and it can differ much between functionals and between programs.", "The hull is built from a list of measured and predicted phases of these elements, in the same method. Most of those were relaxed by a learned potential and then loosely by DFT, which in a few left the potential's cell as it was.", "In our tests the cohesive energies of Th to Cm missed by up to 1 eV per atom.", "The density takes Pu's mass number as 244.", "A label such as Ba1 counts that element's sites, in the structure's order.", "The formation energy is relative to bcc Ba, distorted δ-Pu (not its usual form, antiferromagnetic in r²SCAN, unlike the real metal), N₂ molecules and F₂ molecules.", "Our list of phases has no other structure of this formula, so none was compared.", "A partly filled 5f shell has several states in r²SCAN, and a calculation can end in one that is up to 0.1 eV per atom above the lowest, with another gap and another ranking of the magnetic orders.", "The moments on plutonium are the spins alone, without the orbital moment, which opposes the spin and is usually as large or larger. The real moments on plutonium, and their order, may be quite different, or they may vanish.", "Plutonium has no stable isotope, so this crystal is radioactive.", "With spin–orbit coupling a gap in r²SCAN is usually too narrow, so it needn't be nearer the real one than the gap without.", "r²SCAN can choose the wrong magnetic order, or give one to a crystal that really has none."], "caution": "Some of these results are doubtful; see the notes after them.", "values": {"formation_energy_eV_per_atom": -1.692, "energy_above_hull_meV_per_atom": 17, "cohesive_energy_eV_per_atom": 4.55, "band_gap_eV": 0.96, "gap_is_direct": false, "least_direct_gap_eV": 1.11, "density_g_per_cm3": 6.18, "volume_Å3_per_atom": 22.96, "magnetic_order": "ferromagnetic", "kind_of_order_is_decided_in_this_method": false, "net_moment_μB_per_formula_unit": 4.0, "formation_energy_with_spin_orbit_eV_per_atom": -1.71, "band_gap_with_spin_orbit_eV": 0.8, "dimensions_of_bonding": 3, "is_polar": true, "nearest_neighbours_Å": {"Pu–N": 2.2, "Ba–N": 2.55, "Ba–F": 2.72}, "neighbours": {"Ba1": "2 N at 2.55 Å and 2 F at 2.72 Å [BaN₂F₂ tetrahedron, angles 108 to 114°]", "Ba2": "3 N (1 at 2.65, 1 at 2.70 and 1 at 2.73 Å) and 2 F at 2.82 and 2.87 Å", "Pu": "4 N at 2.20 Å [PuN₄ tetrahedron]", "N1": "1 Pu at 2.20 Å and 3 Ba (1 at 2.55 and 2 at 2.65 Å)", "N2": "1 Pu at 2.20 Å and 4 Ba (2 at 2.70 and 2 at 2.73 Å)", "F": "5 Ba (1 at 2.72, 2 at 2.82 and 2 at 2.87 Å)"}, "shortest_distances_of_other_pairs_Å": {"Ba–Ba": 3.5, "Ba–Pu": 3.91}, "lowest_mixture_of_other_formulas": [{"formula": "Ba2NF", "space_group": "R-3m", "share_of_atoms": 0.667, "formation_energy_eV_per_atom": -1.965, "structure_is_from": "the Materials Project"}, {"formula": "BaPuN2", "space_group": "P6_3/mmc", "share_of_atoms": 0.333, "formation_energy_eV_per_atom": -1.197, "structure_is_by_analogy": true}], "energy_above_that_mixture_meV_per_atom": 17}, "structure": {"cell": {"a": 7.811, "b": 10.921, "c": 6.46}, "sites": [["Ba", "2a", 0, 0, 0], ["Ba", "8f", 0.2762, 0.1794, 0.489], ["Pu", "2b", 0.5, 0, 0.0099], ["N", "4c", 0.2737, 0, 0.2137], ["N", "4e", 0.5, 0.1641, 0.8117], ["F", "4d", 0, 0.2071, 0.7668]], "relaxed_in": "r²SCAN", "before_relaxation": {"source": "a calculated one from the Alexandria database", "space_group": "Amm2", "cell": {"a": 7.906, "b": 11.09, "c": 6.503}, "sites": [["Ba", "2a", 0, 0, 0], ["Ba", "8f", 0.2771, 0.1785, 0.4893], ["Pu", "2b", 0.5, 0, 0.0068], ["N", "4c", 0.279, 0, 0.2107], ["N", "4e", 0.5, 0.1625, 0.8148], ["F", "4d", 0, 0.206, 0.7686]]}}, "notes_on_the_results": {"notes": ["Through its 2 N and 2 F, Ba1 shares corners with 12 Ba (Ba–F/N–Ba 95 to 112°) and 2 Pu. Through its 3 N and 2 F, Ba2 shares edges with 4 Ba, and corners with 8 Ba (Ba–N/F–Ba 95 to 160°) and 3 Pu. Through its 4 N, Pu shares corners with 14 Ba.", "The magnetic order is undecided, since the lowest states are too close to rank with confidence.", "The gap depends on the order: in r²SCAN and on the same k-points, another state, with opposed spins and no net moment, has a gap that is 0.08 eV wider.", "The band gap runs from the top of the valence bands at the zone-boundary point k = (0.5, 0, 0) in the majority spin to the bottom of the conduction bands at Γ in the other. The least direct gap within one spin lies at Γ. r²SCAN puts the filled 5f levels of plutonium too high and the empty ones too low, so the real gap may be much wider than r²SCAN's, as it was by 1.5 to 2 eV in our tests of three dioxides. Here k is in the reciprocal axes of the conventional cell.", "A run with spin–orbit coupling can settle in several states, so it was started both afresh and from the saved density of a run without the coupling. The start from the density gives the values with the coupling, since it ended 437 meV per Pu atom below the fresh start, which had a gap of 0.22 eV. These starts can't rule out a still lower state. Each run that read the density was on the DFT code, and its time includes a repeat of the run that saved it."]}, "run_times": {"relaxation_and_ground_state": ["The learned potential PET-OMat, first guess at the structure, which DFT may not use (12 atoms): 9 s on 4 vCPUs (AMD EPYC).", "r²SCAN single point, 8 runs (spin-polarised): from 70 s (12 atoms, 36 k-points) to 4.8 min (12 atoms, 144 k-points) on 4 vCPUs (Intel Xeon), summing to 19 min.", "r²SCAN single point, 4 runs (spin-polarised): from 44 s (24 atoms, 32 k-points, light settings) to 75 s (24 atoms, 72 k-points) on 16 vCPUs (Intel Xeon), summing to 4.0 min.", "r²SCAN relaxation (12 atoms, 72 k-points, spin-polarised, 8 steps): 66 s on 16 vCPUs (AMD EPYC).", "r²SCAN single point with band energies, 2 runs (12 atoms, 144 k-points, spin-polarised): 39 s (bands at 106 k-points) and 68 s (bands at 15 k-points) on 16 vCPUs.", "r²SCAN single point with band energies (12 atoms, 48 k-points, bands at 14 k-points, spin-polarised): 2.2 min on 4 vCPUs (Intel Xeon).", "r²SCAN+SOC single point with band energies, 2 runs (12 atoms, 48 k-points): 2.3 min (bands at 14 k-points) and 3.4 min (with a search for the band edges over many further k-points) on 16 vCPUs (AMD EPYC).", "r²SCAN+SOC single point with band energies, 2 runs (12 atoms, 48 k-points): 4.8 min (bands at 14 k-points) and 17 min (with a search for the band edges over many further k-points) on 4 vCPUs (Intel Xeon).", "Together these used 6.2 vCPU-hours."]}}